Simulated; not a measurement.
{"formula": "Pb2Se5", "space_group": "P1", "property": "band gap", "method": {"name": "HSE06, without phonons or spin–orbit coupling, but for the values that name the coupling", "program": "dft"}, "notes": ["HSE06's band edges were sought on its k-mesh, at points where the ground state's bands lie at or near their edges, and where its own levels pointed to a narrower gap. So a place that symmetry doesn't fix is usually taken from those bands, and is only rough.", "The change that spin–orbit coupling makes to the gap is from HSE06 made self-consistent with it.", "In our tests on 16 gaps under 4 eV, HSE06 with the coupling was 0.2 eV narrower than measured on average, and it can be 1 eV narrower in an ionic crystal.", "Coordinates of k are in the reciprocal axes of the conventional cell.", "The remaining notes are on the crystal's structure and ground state.", "The ground state's two gaps alone don't show whether spin–orbit coupling has inverted the bands."], "caution": "The crystal's structure or ground state is in some doubt; see the notes after the results.", "values": {"band_gap_eV": 0.71, "gap_type": "indirect", "valence_top_at": "zone-boundary point k = (0, 0, 0.5)", "conduction_bottom_at": "zone-boundary point k = (0.5, 0, −0.5)", "least_direct_gap_eV": 0.96, "least_direct_gap_at": "near k = (−0.5, 0.47, 0.05)", "band_gap_with_spin_orbit_eV": 0.6, "least_direct_gap_with_spin_orbit_eV": 0.84}, "structure": {"cell": {"a": 5.412, "b": 6.06, "c": 6.213, "alpha": 95.35, "beta": 94.67, "gamma": 106.42}, "sites": [["Pb", "1a", 0, 0, 0], ["Pb", "1a", 0.2205, 0.483, 0.4666], ["Se", "1a", -0.0156, -0.0627, 0.4948], ["Se", "1a", 0.1411, 0.5626, 0.99], ["Se", "1a", 0.5566, 0.5569, 0.8929], ["Se", "1a", 0.5732, 0.246, 0.2475], ["Se", "1a", 0.5778, 1.0054, 0.5402]], "relaxed_in": "r²SCAN+rVV10", "starting_structure": "a calculated one from the Alexandria database"}, "ground_state": {"method": "r²SCAN+rVV10", "program": "dft", "energy_above_hull_meV_per_atom": 88, "band_gap_eV": 0.27, "band_gap_with_spin_orbit_eV": 0.2, "magnetic_order": "none"}, "notes_on_the_results": {"notes": ["The remaining notes are on the crystal's structure and ground state.", "The crystal's relaxation moved far from the starting structure."], "on_the_method": {"known_error": "In our tests on 27 semiconductors to which it gave under 1 eV, HSE06 missed the measured gap by 0.2 eV on average."}}, "run_times": {"this_property": ["HSE06 single point with band energies, 9 runs (7 atoms): from 19 s (48 k-points, bands at 8 k-points) to 53 s (80 k-points, bands at 9 k-points) on 16 vCPUs, summing to 5.0 min.", "HSE06+SOC single point with band energies, 4 runs (7 atoms, 48 k-points): from 3.0 min (bands at 4 k-points) to 11 min (bands at 15 k-points) on 16 vCPUs, summing to 27 min.", "Together these used 8.5 vCPU-hours."]}}